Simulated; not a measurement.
{"formula": "CaCuScTeSe2", "space_group": "Cmcm", "property": "Bader charges", "method": {"name": "r²SCAN, with Bader's analysis of the density", "program": "our DFT code", "known_error": "In our tests on over 100 crystals, our DFT code's and VASP's mean charges of an element differed by 0.01 e in the median, and by about 0.3 e at most, in perchlorates, where our DFT code's match a calculation with all the electrons."}, "notes": ["A Bader charge is not an oxidation state: in a salt it's usually smaller, and in an alloy it also counts how the atoms share the space.", "Our own script averages the atoms' charges, and gives any maximum of the density on a bond between two like atoms of a non-metal or metalloid to those atoms.", "The values leave out spin–orbit coupling.", "The remaining notes are on the crystal's structure and ground state.", "r²SCAN puts Cu's and Ag's filled d levels too high, so such a compound's gap is typically 0.6 to 1.1 eV too narrow, and can close."], "values": {"mean_charges_e": {"Ca": 1.51, "Cu": 0.19, "Sc": 1.77, "Te": -1.04, "Se": -1.21}, "mean_basin_volumes_Å3": {"Ca": 14.6, "Cu": 14.3, "Sc": 11.2, "Te": 37.2, "Se": 32.9}}, "structure": {"cell": {"a": 3.955, "b": 13.538, "c": 10.691}, "sites": [["Ca", "4c", 0, 0.2161, 0.25], ["Cu", "4c", 0, 0.5243, 0.25], ["Sc", "4a", 0, 0, 0], ["Te", "4c", 0, 0.9018, 0.25], ["Se", "8f", 0, 0.3707, 0.5678]], "relaxed_in": "r²SCAN", "starting_structure": "a calculated one from the Open Quantum Materials Database"}, "ground_state": {"method": "r²SCAN", "program": "our DFT code", "energy_above_hull_meV_per_atom": 61, "magnetic_order": "none"}, "run_times": {"this_property": ["Our DFT code, r²SCAN single point with Bader charges (12 atoms, 144 k-points): 31 s on 4 vCPUs (AMD EPYC)."]}}